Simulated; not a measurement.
{"formula": "BaMnGeS4", "space_group": "Fdd2", "property": "electric field gradients and quadrupole couplings", "method": {"name": "r²SCAN+rVV10", "program": "dft", "known_error": "In our tests on 74 crystals, none a known magnet or with a U, 83 quadrupole couplings lay typically 10% from the measured ones, but small ones can be far off, and in four salts with nearly degenerate d orbitals Fe's Mössbauer splittings were mostly 1.6 to 3 times too large."}, "notes": ["The gradients are for atoms at rest. Vzz is the tensor's principal value of largest size. A coupling is the size of eQVzz/h, for the isotope's tabulated quadrupole moment Q (Stone, IAEA, INDC(NDS)-0833, 2021). A site's number counts its element's sites in the structure's order.", "The gradients are those of the magnetic state, whose order, uneven filling of the orbitals or slight distortion can give a site a gradient or an asymmetry that the structure's symmetry forbids. Where it makes a site's atoms differ, the largest is given. An NQR line leaves out the hyperfine field of that order, which would split it.", "The remaining notes are on the crystal's structure and ground state.", "Without a U, the gap in r²SCAN+rVV10 of a compound with moments on an open d shell can be several times too narrow.", "r²SCAN+rVV10 can choose the wrong magnetic order, or give one to a crystal that really has none."], "structure": {"cell": {"a": 21.155, "b": 21.721, "c": 12.515}, "sites": [["Ba", "8a", 0, 0, 0], ["Ba", "8a", 0, 0, 0.4917], ["Ba", "16b", 0.0029, 0.2487, 0.9958], ["Mn", "16b", 0.0757, 0.3743, 0.2852], ["Mn", "16b", 0.1112, 0.3764, 0.7528], ["Ge", "16b", 0.0684, 0.1252, 0.2069], ["Ge", "16b", 0.1114, 0.1252, 0.7479], ["S", "16b", 0.0264, 0.3749, 0.6293], ["S", "16b", 0.0309, 0.1239, 0.8602], ["S", "16b", 0.049, 0.1265, 0.38], ["S", "16b", 0.0521, 0.3753, 0.0999], ["S", "16b", 0.1181, 0.0459, 0.6355], ["S", "16b", 0.1174, 0.2056, 0.6379], ["S", "16b", 0.1199, 0.0446, 0.1399], ["S", "16b", 0.1204, 0.2047, 0.1376]], "relaxed_in": "r²SCAN+rVV10", "starting_structure": "a guess, made by putting other elements into another crystal's structure, and relaxing or resizing it with learned potentials"}, "values": {"sites": {"Ba1": {"Vzz_1e21_V_per_m2": 6.61, "asymmetry": 0.24, "isotope": "137Ba", "quadrupole_coupling_size_MHz": 37.7, "highest_NQR_line_MHz": 19.1}, "Ba2": {"Vzz_1e21_V_per_m2": 7.68, "asymmetry": 0.32, "isotope": "137Ba", "quadrupole_coupling_size_MHz": 43.8, "highest_NQR_line_MHz": 22.3}, "Ba3": {"Vzz_1e21_V_per_m2": 7.03, "asymmetry": 0.28, "isotope": "137Ba", "quadrupole_coupling_size_MHz": 40.1, "highest_NQR_line_MHz": 20.3}, "Mn1": {"Vzz_1e21_V_per_m2": -4.03, "asymmetry": 0.01, "Vzz_axis": "at 16° to its shortest bond (to S)", "isotope": "55Mn", "quadrupole_coupling_size_MHz": 32.2, "highest_NQR_line_MHz": 9.65}, "Mn2": {"Vzz_1e21_V_per_m2": -3.83, "asymmetry": 0.06, "Vzz_axis": "at 20° to its shortest bond (to S)", "isotope": "55Mn", "quadrupole_coupling_size_MHz": 30.6, "highest_NQR_line_MHz": 9.16}, "Ge1": {"Vzz_1e21_V_per_m2": -1.93, "asymmetry": 0.29, "isotope": "73Ge", "quadrupole_coupling_size_MHz": 9.13, "highest_NQR_line_MHz": 1.51}, "Ge2": {"Vzz_1e21_V_per_m2": -1.55, "asymmetry": 0.43, "isotope": "73Ge", "quadrupole_coupling_size_MHz": 7.35, "highest_NQR_line_MHz": 1.21}, "S1": {"Vzz_1e21_V_per_m2": 13.1, "asymmetry": 0.22, "isotope": "33S", "quadrupole_coupling_size_MHz": 22.0, "highest_NQR_line_MHz": 11.1}, "S2": {"Vzz_1e21_V_per_m2": 14.0, "asymmetry": 0.18, "isotope": "33S", "quadrupole_coupling_size_MHz": 23.5, "highest_NQR_line_MHz": 11.8}, "S3": {"Vzz_1e21_V_per_m2": 14.5, "asymmetry": 0.16, "isotope": "33S", "quadrupole_coupling_size_MHz": 24.4, "highest_NQR_line_MHz": 12.2}, "S4": {"Vzz_1e21_V_per_m2": 13.5, "asymmetry": 0.25, "isotope": "33S", "quadrupole_coupling_size_MHz": 22.7, "highest_NQR_line_MHz": 11.4}, "S5": {"Vzz_1e21_V_per_m2": 13.3, "asymmetry": 0.26, "isotope": "33S", "quadrupole_coupling_size_MHz": 22.4, "highest_NQR_line_MHz": 11.3}, "S6": {"Vzz_1e21_V_per_m2": 13.3, "asymmetry": 0.28, "isotope": "33S", "quadrupole_coupling_size_MHz": 22.2, "highest_NQR_line_MHz": 11.3}, "S7": {"Vzz_1e21_V_per_m2": 13.2, "asymmetry": 0.34, "isotope": "33S", "quadrupole_coupling_size_MHz": 22.1, "highest_NQR_line_MHz": 11.3}, "S8": {"Vzz_1e21_V_per_m2": 13.2, "asymmetry": 0.32, "isotope": "33S", "quadrupole_coupling_size_MHz": 22.2, "highest_NQR_line_MHz": 11.3}}}, "ground_state": {"method": "r²SCAN+rVV10", "program": "dft", "energy_above_hull_meV_per_atom": 0, "magnetic_order": "antiferromagnetic"}, "notes_on_the_results": {"notes": ["By Löwdin's projections, Mn1's d orbitals hold 5.34 electrons, and dxy + dx²−y² − (dxz + dyz)/2 − dz² is −0.04, with z along the axis of Vzz; Mn2's d orbitals hold 5.34 electrons, and dxy + dx²−y² − (dxz + dyz)/2 − dz² is −0.04, with z along the axis of Vzz. These counts move charge from anions to cations, so they compare only between sites with like neighbours, and to about 0.03 electron. A positive imbalance makes Vzz more positive, but uneven p orbitals, which aren't counted, often outweigh it."]}, "run_times": {"this_property": ["r²SCAN+rVV10 single point with electric field gradients (56 atoms, 3×3×3 k-mesh, spin-polarised): 5.5 min on 16 vCPUs (Intel Xeon).", "r²SCAN+rVV10 single point (56 atoms, 3×3×3 k-mesh, spin-polarised): 7.4 min on 16 vCPUs (Intel Xeon).", "Together these used 3.4 vCPU-hours."]}}